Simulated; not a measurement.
{"series": "Wet etching by water, with 3 further water molecules: Ge–GeH₃, with OH or F on the centre", "what_changes": "the number of F groups on the centre", "about": "These values are gathered from the members' own records, and the series may have further members that aren't given here. A pair of members is compared in the methods that have both. The methods disagree on it if two put it in opposite orders, each by more than any stated margin, and it's otherwise too close to tell if one is within that margin. Signs are counted likewise. A percentage is null where the mean size is within the margin. Agreement between methods doesn't show that they're right.", "quantities": [{"quantity": "the free-energy barrier at 25 °C, in kJ/mol, as the largest rise from the separate reactants, their complex or an intermediate", "methods_and_checks": ["Each cluster is a free molecule, whose name gives the bond that breaks after a dash, or as atoms 1 and 2 of its SMILES, and one step's rate isn't a film's etch rate. The functionals' values are def2-TZVPD single points by PySCF 2.15.1, in SMD water unless another continuum is named, on B3LYP-D4's structures, which a learned potential proposed, and with B3LYP-D4's vibrations. Any CCSD(T) is Psi4 1.11's DLPNO, with MP2's correction to the basis limit and ωB97M-V's solvation. The separate reactants are the cluster alone, and the etchant with its waters, each at 1 mol/L but for water, which is pure. Every method's barrier is along the path whose top is the lowest found by ωB97M-V, though it may start from a minimum beside that path, and every method's highest free energy is on that same path, which needn't be the lowest by the other methods. These calculations missed their check against measurements. ωB97M-V's barriers are 13 kJ/mol (17%) off on average for molecules in water, and order 49 of 53 clearly different pairs rightly, but its differences are about as far off as the measured ones are large. Against films' etch rates it's 27 kJ/mol (30%) off for Si, Ge and their compounds, and 44 (54%) too low for metals' oxides. It orders only 24 of 35 clear pairs of films rightly, and wrongly makes nitride faster than silica in dilute HF, and Ge slower than Si in H₂O₂."], "members": [{"member": "Ge(OH)₃–GeH₃", "note": "Associative.", "ωB97M-V": 160.3, "PBE0-D3(BJ)": 149.9, "r²SCAN-D4": 143.3, "LC-ωPBE-D3(BJ)": 169.7, "ωB97M-V in C-PCM": 162.9}, {"member": "Ge(OH)₂F–GeH₃", "note": "Associative. Its record lists a doubt.", "ωB97M-V": 163.6, "PBE0-D3(BJ)": 155.1, "r²SCAN-D4": 149.1, "LC-ωPBE-D3(BJ)": 175.2, "ωB97M-V in C-PCM": 164.0}, {"member": "Ge(OH)F₂–GeH₃", "note": "Associative.", "ωB97M-V": 179.9, "PBE0-D3(BJ)": 170.0, "r²SCAN-D4": 162.0, "LC-ωPBE-D3(BJ)": 190.2, "ωB97M-V in C-PCM": 185.5}, {"member": "GeF₃–GeH₃", "note": "Associative.", "ωB97M-V": 189.7, "PBE0-D3(BJ)": 186.6, "r²SCAN-D4": 165.2, "LC-ωPBE-D3(BJ)": 198.1, "ωB97M-V in C-PCM": 195.4}], "agreement": {"margin": 4.0, "all methods": {"on_each_member's_sign": {"agree": 4, "disagree": 0}, "on_each_pair's_order": {"agree": 4, "disagree": 0, "too_close_to_tell": 2}}, "PBE0-D3(BJ) against ωB97M-V": {"on_each_member's_sign": {"agree": 4, "disagree": 0}, "on_each_pair's_order": {"agree": 5, "disagree": 0, "too_close_to_tell": 1}, "mean_difference": -7.98, "mean_absolute_difference_as_percent_of_the_mean_size": 4.6, "mean_absolute_difference_in_changes_between_members_as_percent_of_their_mean_size": 22.3}, "r²SCAN-D4 against ωB97M-V": {"on_each_member's_sign": {"agree": 4, "disagree": 0}, "on_each_pair's_order": {"agree": 4, "disagree": 0, "too_close_to_tell": 2}, "mean_difference": -18.5, "mean_absolute_difference_as_percent_of_the_mean_size": 10.7, "mean_absolute_difference_in_changes_between_members_as_percent_of_their_mean_size": 29.6}, "LC-ωPBE-D3(BJ) against ωB97M-V": {"on_each_member's_sign": {"agree": 4, "disagree": 0}, "on_each_pair's_order": {"agree": 5, "disagree": 0, "too_close_to_tell": 1}, "mean_difference": 9.92, "mean_absolute_difference_as_percent_of_the_mean_size": 5.7, "mean_absolute_difference_in_changes_between_members_as_percent_of_their_mean_size": 10.0}, "ωB97M-V in C-PCM against ωB97M-V": {"on_each_member's_sign": {"agree": 4, "disagree": 0}, "on_each_pair's_order": {"agree": 5, "disagree": 0, "too_close_to_tell": 1}, "mean_difference": 3.58, "mean_absolute_difference_as_percent_of_the_mean_size": 2.1, "mean_absolute_difference_in_changes_between_members_as_percent_of_their_mean_size": 18.1}}}, {"quantity": "the path's highest free energy above the separate reactants at 25 °C, in kJ/mol", "methods_and_checks": ["Each cluster is a free molecule, whose name gives the bond that breaks after a dash, or as atoms 1 and 2 of its SMILES, and one step's rate isn't a film's etch rate. The functionals' values are def2-TZVPD single points by PySCF 2.15.1, in SMD water unless another continuum is named, on B3LYP-D4's structures, which a learned potential proposed, and with B3LYP-D4's vibrations. Any CCSD(T) is Psi4 1.11's DLPNO, with MP2's correction to the basis limit and ωB97M-V's solvation. The separate reactants are the cluster alone, and the etchant with its waters, each at 1 mol/L but for water, which is pure. Every method's barrier is along the path whose top is the lowest found by ωB97M-V, though it may start from a minimum beside that path, and every method's highest free energy is on that same path, which needn't be the lowest by the other methods. These calculations missed their check against measurements. ωB97M-V's barriers are 13 kJ/mol (17%) off on average for molecules in water, and order 49 of 53 clearly different pairs rightly, but its differences are about as far off as the measured ones are large. Against films' etch rates it's 27 kJ/mol (30%) off for Si, Ge and their compounds, and 44 (54%) too low for metals' oxides. It orders only 24 of 35 clear pairs of films rightly, and wrongly makes nitride faster than silica in dilute HF, and Ge slower than Si in H₂O₂."], "members": [{"member": "Ge(OH)₃–GeH₃", "ωB97M-V": 160.3, "PBE0-D3(BJ)": 149.9, "r²SCAN-D4": 143.3, "LC-ωPBE-D3(BJ)": 169.7, "ωB97M-V in C-PCM": 162.9}, {"member": "Ge(OH)₂F–GeH₃", "ωB97M-V": 163.6, "PBE0-D3(BJ)": 155.1, "r²SCAN-D4": 149.1, "LC-ωPBE-D3(BJ)": 175.2, "ωB97M-V in C-PCM": 164.0}, {"member": "Ge(OH)F₂–GeH₃", "ωB97M-V": 179.9, "PBE0-D3(BJ)": 170.0, "r²SCAN-D4": 162.0, "LC-ωPBE-D3(BJ)": 190.2, "ωB97M-V in C-PCM": 185.5}, {"member": "GeF₃–GeH₃", "ωB97M-V": 189.7, "PBE0-D3(BJ)": 186.6, "r²SCAN-D4": 165.2, "LC-ωPBE-D3(BJ)": 198.1, "ωB97M-V in C-PCM": 195.4}], "agreement": {"margin": 4.0, "all methods": {"on_each_member's_sign": {"agree": 4, "disagree": 0}, "on_each_pair's_order": {"agree": 4, "disagree": 0, "too_close_to_tell": 2}}, "PBE0-D3(BJ) against ωB97M-V": {"on_each_member's_sign": {"agree": 4, "disagree": 0}, "on_each_pair's_order": {"agree": 5, "disagree": 0, "too_close_to_tell": 1}, "mean_difference": -7.98, "mean_absolute_difference_as_percent_of_the_mean_size": 4.6, "mean_absolute_difference_in_changes_between_members_as_percent_of_their_mean_size": 22.3}, "r²SCAN-D4 against ωB97M-V": {"on_each_member's_sign": {"agree": 4, "disagree": 0}, "on_each_pair's_order": {"agree": 4, "disagree": 0, "too_close_to_tell": 2}, "mean_difference": -18.5, "mean_absolute_difference_as_percent_of_the_mean_size": 10.7, "mean_absolute_difference_in_changes_between_members_as_percent_of_their_mean_size": 29.6}, "LC-ωPBE-D3(BJ) against ωB97M-V": {"on_each_member's_sign": {"agree": 4, "disagree": 0}, "on_each_pair's_order": {"agree": 5, "disagree": 0, "too_close_to_tell": 1}, "mean_difference": 9.92, "mean_absolute_difference_as_percent_of_the_mean_size": 5.7, "mean_absolute_difference_in_changes_between_members_as_percent_of_their_mean_size": 10.0}, "ωB97M-V in C-PCM against ωB97M-V": {"on_each_member's_sign": {"agree": 4, "disagree": 0}, "on_each_pair's_order": {"agree": 5, "disagree": 0, "too_close_to_tell": 1}, "mean_difference": 3.58, "mean_absolute_difference_as_percent_of_the_mean_size": 2.1, "mean_absolute_difference_in_changes_between_members_as_percent_of_their_mean_size": 18.1}}}, {"quantity": "the free energy of the whole reaction with the neutral reagent, between separate molecules with no explicit water at 25 °C, in kJ/mol", "methods_and_checks": ["Each cluster is a free molecule, whose name gives the bond that breaks after a dash, or as atoms 1 and 2 of its SMILES, and one step's rate isn't a film's etch rate. The functionals' values are def2-TZVPD single points by PySCF 2.15.1, in SMD water unless another continuum is named, on B3LYP-D4's structures, which a learned potential proposed, and with B3LYP-D4's vibrations. Any CCSD(T) is Psi4 1.11's DLPNO, with MP2's correction to the basis limit and ωB97M-V's solvation. The separate reactants are the cluster alone, and the etchant with its waters, each at 1 mol/L but for water, which is pure.", "Against eight measured equilibria, ωB97M-V's net reactions are 28 kJ/mol (109%) too favourable for the four in which HF replaces a borate's OH, and 6 (47%) off on average for the rest."], "members": [{"member": "Ge(OH)₃–GeH₃", "ωB97M-V": -9.5, "PBE0-D3(BJ)": 0.4, "r²SCAN-D4": -10.1, "LC-ωPBE-D3(BJ)": -8.6, "CCSD(T)": -6.6, "ωB97M-V in C-PCM": -18.8}, {"member": "Ge(OH)₂F–GeH₃", "ωB97M-V": -0.4, "PBE0-D3(BJ)": 8.3, "r²SCAN-D4": -2.2, "LC-ωPBE-D3(BJ)": -0.4, "CCSD(T)": 1.1, "ωB97M-V in C-PCM": -10.3}, {"member": "Ge(OH)F₂–GeH₃", "ωB97M-V": 14.6, "PBE0-D3(BJ)": 22.1, "r²SCAN-D4": 10.8, "LC-ωPBE-D3(BJ)": 13.5, "CCSD(T)": 15.1, "ωB97M-V in C-PCM": 3.1}, {"member": "GeF₃–GeH₃", "ωB97M-V": 29.9, "PBE0-D3(BJ)": 35.8, "r²SCAN-D4": 23.6, "LC-ωPBE-D3(BJ)": 27.6, "CCSD(T)": 28.1, "ωB97M-V in C-PCM": 16.8}], "agreement": {"margin": 4.0, "all methods": {"on_each_member's_sign": {"agree": 1, "disagree": 1, "too_close_to_tell": 2}, "on_each_pair's_order": {"agree": 6, "disagree": 0}}, "PBE0-D3(BJ) against ωB97M-V": {"on_each_member's_sign": {"agree": 2, "disagree": 0, "too_close_to_tell": 2}, "on_each_pair's_order": {"agree": 6, "disagree": 0}, "mean_difference": 8.0, "mean_absolute_difference_as_percent_of_the_mean_size": 58.8, "mean_absolute_difference_in_changes_between_members_as_percent_of_their_mean_size": 9.9}, "r²SCAN-D4 against ωB97M-V": {"on_each_member's_sign": {"agree": 3, "disagree": 0, "too_close_to_tell": 1}, "on_each_pair's_order": {"agree": 6, "disagree": 0}, "mean_difference": -3.12, "mean_absolute_difference_as_percent_of_the_mean_size": 23.0, "mean_absolute_difference_in_changes_between_members_as_percent_of_their_mean_size": 14.3}, "LC-ωPBE-D3(BJ) against ωB97M-V": {"on_each_member's_sign": {"agree": 3, "disagree": 0, "too_close_to_tell": 1}, "on_each_pair's_order": {"agree": 6, "disagree": 0}, "mean_difference": -0.625, "mean_absolute_difference_as_percent_of_the_mean_size": 7.9, "mean_absolute_difference_in_changes_between_members_as_percent_of_their_mean_size": 8.0}, "CCSD(T) against ωB97M-V": {"on_each_member's_sign": {"agree": 3, "disagree": 0, "too_close_to_tell": 1}, "on_each_pair's_order": {"agree": 6, "disagree": 0}, "mean_difference": 0.775, "mean_absolute_difference_as_percent_of_the_mean_size": 12.3, "mean_absolute_difference_in_changes_between_members_as_percent_of_their_mean_size": 11.3}, "ωB97M-V in C-PCM against ωB97M-V": {"on_each_member's_sign": {"agree": 2, "disagree": 0, "too_close_to_tell": 2}, "on_each_pair's_order": {"agree": 6, "disagree": 0}, "mean_difference": -10.9, "mean_absolute_difference_as_percent_of_the_mean_size": 80.5, "mean_absolute_difference_in_changes_between_members_as_percent_of_their_mean_size": 9.8}}}]}